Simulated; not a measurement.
{"formula": "EuMo2Ge2N", "space_group": "P4/mmm", "property": "Mössbauer parameters", "of": {"nucleus": "151Eu"}, "method": {"name": "r²SCAN", "program": "dft", "known_error": "In our tests its isomer shifts missed 26 measured ones by 1.3 mm/s on average, of a range of 14."}, "notes": ["The parameters are for atoms at rest. Velocities are for the γ ray of 21.54 keV. The coupling is eQVzz, for the ground level's tabulated quadrupole moment Q of +903 mb (Stone, IAEA, INDC(NDS)-0833, 2021).", "The isomer shift is against EuF₃, from the density at the nucleus by a straight line that is fitted to the measured shifts of 26 sites. It spreads the shifts of Eu(II) about half as widely again as they are measured. For Eu(III) it has held only in oxides and a fluoride. Beside Cl and Br, r²SCAN left that ion partly divalent, and its shift 4 mm/s too low. We haven't compared this nucleus's calculated couplings with measured ones.", "Spin–orbit coupling is left out, which can move the gradients at and beside Eu. In our tests it moved some heavy elements' by next to nothing, and Bi's in Bi₂Se₃ by over half.", "The gradients are those of the magnetic state, whose order, uneven filling of the orbitals or slight distortion can give a site a gradient or an asymmetry that the structure's symmetry forbids.", "In a metal, Eu that is really trivalent or of intermediate valence can come out too nearly divalent, with a shift that is several mm/s too low.", "The remaining notes are on the crystal's structure and ground state.", "r²SCAN puts Eu's filled 4f levels too high, which narrows the gap of a compound of divalent Eu or closes it, and its volume can be 5% too small. It also binds trivalent Eu too weakly, by about 0.6 eV for each Eu atom beyond its usual error, in our test against measurement.", "r²SCAN can choose the wrong magnetic order in a metal."], "structure": {"cell": {"a": 4.165, "c": 5.695}, "sites": [["Eu", "1a", 0, 0, 0], ["Mo", "2e", 0, 0.5, 0.5], ["Ge", "2h", 0.5, 0.5, 0.2143], ["N", "1b", 0, 0, 0.5]], "relaxed_in": "r²SCAN", "starting_structure": "a calculated one, made by putting other elements into a structure from the Materials Project or the Crystallography Open Database and relaxing it with the learned potential PET-OMat"}, "values": {"sites": {"Eu": {"isomer_shift_mm_per_s": -9.1, "quadrupole_coupling_mm_per_s": -4.02, "Vzz_1e21_V_per_m2": -3.2, "asymmetry": 0, "Vzz_axis": "along c (towards a neighbouring N)"}}}, "ground_state": {"method": "r²SCAN", "program": "dft", "energy_above_hull_meV_per_atom": 4, "magnetic_order": "ferromagnetic"}, "notes_on_the_results": {"notes": ["No hyperfine field is given, since in our tests at Eu and Gd its contact part was 3 to 8 times the whole measured field."]}, "run_times": {"this_property": ["r²SCAN single point with electric field gradients, 2 runs (6 atoms, spin-polarised): 23 s (1,936 k-points) and 39 s (3,920 k-points) on 16 vCPUs (AMD EPYC)."]}}